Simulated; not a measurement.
{"formula": "BaS3", "space_group": "P-42_1m", "property": "point defect", "of": {"defect": "As on S's site", "site": ["S", "2c", 0, 0.5, 0.2069]}, "method": {"name": "HSE06 supercell at one k-point, with the atoms held where r²SCAN+rVV10 left them after a search in PBEsol, and corrected for its size", "program": "VASP 6.6.1, with our DFT code for the band gap and the permittivities, and pydefect 0.10.1 for the correction", "known_error": "Only two deep acceptors' levels were checked, which were 0.06 and 0.13 eV deeper than measured."}, "notes": ["Charges from +1 to −1 were calculated, in a supercell of 48 atoms whose images lie 9.7 Å apart. There, at one mean-value k-point, away from Γ, VASP relaxed eleven defect structures with PBEsol, and then, with r²SCAN+rVV10, the best at each charge that the defect held. A relaxation stops, often at its first step in the second functional, once it is predicted to gain under 4 meV more in the first or 8 meV in the second, and that gain is counted. One that runs out of steps may have up to 50 meV left. The size correction (after Kumagai and Oba) uses a static permittivity of 10.1 to 11.8 by axis. Of two sites it is on the one that is lowest at a charge of −1, by 1.37 eV in PBEsol. Its other charges were started only there, and on another site its levels may differ.", "Only the nearest neighbours are listed, so longer bonds may be left out.", "The remaining notes are on the crystal's structure and ground state.", "The gap in r²SCAN+rVV10 is typically 20 to 30% too narrow, by our tests."], "caution": "Some of these results are doubtful; see the notes after them.", "values": {"host_band_gap_eV": 2.47, "stable_charges": [1, 0, -1], "transition_levels": [{"charges": "+1/0", "above_valence_band_eV": 0.41, "below_conduction_band_eV": 2.07}, {"charges": "0/-1", "above_valence_band_eV": 1.27, "below_conduction_band_eV": 1.2}]}, "structure": {"cell": {"a": 6.874, "c": 4.16}, "sites": [["Ba", "2a", 0, 0, 0], ["S", "2c", 0, 0.5, 0.2069], ["S", "4e", 0.1797, 0.6797, 0.4775]], "relaxed_in": "r²SCAN+rVV10", "starting_structure": "a calculated one from the Materials Project"}, "ground_state": {"method": "r²SCAN+rVV10", "program": "our DFT code", "energy_above_hull_meV_per_atom": 0, "magnetic_order": "none"}, "notes_on_the_results": {"notes": ["VASP then ran HSE06 on three of the defect's structures and on the perfect cell, with the atoms held. Those are the states that were stable in r²SCAN or might become so, and the hybrid hasn't tested any other charge. The valence-band top is the perfect cell's highest level, moved by r²SCAN's step from its k-point to the true top, and the gap of 2.5 eV is HSE06's by our DFT code.", "As the Fermi level rises through the gap, the defect's charge goes from +1 to 0, then −1. (+1/0) lies 0.41 eV above the valence-band top and 2.07 eV below the conduction-band bottom. (0/−1) lies 1.27 eV above the valence-band top and 1.20 eV below the conduction-band bottom.", "Counting from the valence-band top, the study from r²SCAN+rVV10's energies, in the same gap, has (+1/0) at 0.42 eV; (0/−1) at 1.28 eV.", "At a charge of −1, it has 2 S at 2.26 Å, where S had 2 S at 2.08 Å. At a charge of 0, with one unpaired electron and 55% of the atoms' spin on one As, it has 2 S at 2.20 Å, where S had 2 S at 2.08 Å. At a charge of +1, it has 3 S at 2.13 to 2.49 Å, where S had 2 S at 2.08 Å, and lies 0.8 Å off the site.", "HSE06 often makes so wide a gap too narrow, by a few tenths of an eV or, in the widest, by over 2 eV, so levels may lie further from one edge or both than is given, and one just inside the true gap may be missed.", "The remaining notes are on the crystal's structure and ground state.", "Learned potentials relaxed some other structures of this formula and put them higher, and DFT didn't calculate them, so one may still be lower."]}, "run_times": {"this_property": ["Our DFT code, r²SCAN single point, 2 runs (8 atoms): 5 s (48 k-points) and 9 s (192 k-points) on 4 vCPUs (AMD EPYC).", "Our DFT code, r²SCAN single point with band energies, 4 runs (8 atoms): from 6 s (48 k-points, bands at 5 k-points) to 11 s (48 k-points, bands at 54 k-points) on 4 vCPUs (AMD EPYC), summing to 32 s.", "Our DFT code, HSE06 single point with band energies (8 atoms, 54 k-points, bands at 1 k-point): 25 s on 16 vCPUs (AMD EPYC).", "Our DFT code, r²SCAN DFPT Γ-point phonons, permittivity and Born charges with their ground state (8 atoms, 72 k-points, further k-points of its own for the field's response): 16 s on 16 vCPUs (AMD EPYC).", "pydefect, finite-size charge corrections, 12 runs: 2 to 3 s each on 4 vCPUs, summing to 29 s.", "Its runs, timed or not, include those on the perfect crystal, and the semilocal search for the defect's structures."]}}